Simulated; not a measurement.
{"step": "COOH* → CO* + OH*", "face": "tetragonal WSi₂(112)", "about": "Part of a network of reactions for the thermal atomic layer deposition of WSi2 on itself. The slab was cut from the crystal at rev-vdW-DF2's lattice (a = 3.226, c = 7.858 Å), and is 8.4 Å thick, with its lowest 57% of atoms held and Si outermost. In rev-vdW-DF2 it had the lowest surface energy of 19 endings of 9 low-index faces that aren't polar, each in its smallest cell, at chemical potentials midway between those of the film's equilibria with its two neighbouring solids. In rev-vdW-DF2's tests of this slab with Cl, CO and an adatom, a finer k-mesh than the energies' moved an energy of adsorption by up to 0.005 eV (0.3%), a wider cell (where the site was the same) by 0.04 eV (2.4%), and more held layers by 0.09 eV (5.5%), where the percentages are of those energies' mean size. Its outer atoms shift off their symmetric places, in patterns that lie within 0.02 eV a cell of one another. The film is taken to be this form of the crystal, though it may grow in another, or be amorphous.", "method": "Plane-wave PAW DFT in our DFT code. rev-vdW-DF2 made the structures and vibrations, from starts that learned potentials proposed, and r²SCAN+rVV10, optB88-vdW and RPBE are single points on those structures. optB88-vdW is close kin to rev-vdW-DF2, so their agreement shows little, and RPBE has no dispersion, so it binds large fragments too weakly. A star marks what is adsorbed. Each fragment is alone in its cell on a clean face, where a film that grows is crowded and rough. Energies are electronic, with no zero-point energy unless they say so. The slab is W24Si60, with its lowest 48 atoms held, in a cell of 1.24 nm² by 25 Å, with a dipole correction. Its k-mesh is 2×2 shifted for structures and 3×3 for energies, which are extrapolated from a Gaussian smearing of 0.2 eV. Each energy had a search for lower electronic states. rev-vdW-DF2's also tested for a magnet, and the other methods have spin only where it found one. Wavenumbers are with the slab held still, so by the reduced mass the stretch of a bond to one of its atoms is too low, by up to about half where that atom is much the lighter. Reactants and products are each at their lowest found, and apart, from runs that aren't among those timed here. Atoms count as bonded within 1.22 times the sum of their covalent radii plus 0.1 Å, and hollows of different stacking aren't told apart.", "search": "The learned potential PET-MAD began 18 scans and 40 guesses with the bonds half made, and refined the lowest, which it also tried at 24 other places. Another learned potential climbed from 32 copies of the lowest tops. DFT tried 4 of the lowest paths, and a lower one may exist. Moves between sites and conformers are taken to be faster than the step. One calculator jumped between all these structures, which is the likely cause of any warning on its trajectory's energy.", "known_errors": ["Against 15 barriers of small molecules on Ru, Rh, Ir and NiAl, derived from measurements (three are those of functionals that match molecular beams, one of them RPBE), the mean absolute error was 0.41 eV (46% of the mean size) in rev-vdW-DF2, 0.50 (55%) in r²SCAN+rVV10, 0.35 (39%) in optB88-vdW and 0.16 (18%) in RPBE. On average rev-vdW-DF2 put the 7 from the gas 0.56 eV (77%) too low, the 5 splittings on the surface 0.29 eV (31%) too low and the 3 recombinations 0.28 eV (22%) too high. In rev-vdW-DF2, 29 differences between them of over 0.2 eV (0.87 on average) were 58% off, and 86% had the right sign. So rev-vdW-DF2 missed our pass mark (0.2 eV and 25%, with differences under 50% off and 85% right in sign). RPBE met it. Trends between faces are barely tested. No measured case had a halogen, a precursor or a large ligand, or was on Mo or a silicide.", "A random 162 steps were searched again on PET-MAD alone, about three times as hard and from another seed. In rev-vdW-DF2 its top was over 0.1 eV lower (about 14% of a typical barrier) in 24, and that much higher in 11. Only 10 of the lower ones were converged saddles that lead to the products, and those were at most 0.5 eV lower.", "As a test of the program alone, VASP made r²SCAN+rVV10 single points on the same structures for 1099 steps of smaller fragments without spin. Its barriers differed from our DFT code's by a mean 0.004 eV (0.6% of their mean size), and by at most 0.03."], "outcome": "The top is a saddle that was converged on DFT's forces, with a negative curvature along its mode. DFT relaxations from its two sides gave the structures before and after it. Those could stop at 0.05 eV/Å, so either may be a shelf and no true minimum.", "top_above_the_reactants_eV": {"rev-vdW-DF2": 0.81, "r²SCAN+rVV10": 0.92, "optB88-vdW": 0.73, "RPBE": 0.62, "range": "0.30 eV, 39% of their mean size (0.19 eV without RPBE)"}, "reaction_energy_eV": {"rev-vdW-DF2": -0.78, "r²SCAN+rVV10": -0.71, "optB88-vdW": -0.88, "RPBE": -0.92, "range": "0.21 eV, 26% of their mean size (0.17 eV without RPBE)", "signs": "agree"}, "rates": {"about": "By transition-state theory, at kT/h over the highest in free energy of the top and the two sides, with no tunnelling, diffusion or count of equivalent paths. Where two fragments meet, a constant is per site, and is to be multiplied by both coverages. The adsorbate's atoms vibrate harmonically on a rigid slab, with imaginary modes and those under 50 cm⁻¹ raised to that, which understates the entropy of what is loosely bound.", "°C": [200, 300, 400], "forward": {"rev-vdW-DF2_zero_point_change_to_the_top_eV": -0.06, "rev-vdW-DF2_prefactor_over_the_top_at_300_°C_per_s": "5.8e+13", "log10_rate_constant_per_s": {"rev-vdW-DF2": [5.7, 7.2, 8.3], "r²SCAN+rVV10": [4.5, 6.2, 7.4], "optB88-vdW": [6.5, 7.9, 8.9], "RPBE": [7.7, 8.9, 9.7], "range": [3.2, 2.7, 2.3], "range_without_RPBE": [2.0, 1.7, 1.5]}}, "backward": {"rev-vdW-DF2_zero_point_change_to_the_top_eV": -0.01, "rev-vdW-DF2_prefactor_over_the_top_at_300_°C_per_s": "4.0e+12", "log10_rate_constant_per_s": {"rev-vdW-DF2": [-4.2, -1.3, 0.8], "r²SCAN+rVV10": [-4.6, -1.6, 0.5], "optB88-vdW": [-4.4, -1.4, 0.7], "RPBE": [-3.7, -0.8, 1.2], "range": [0.9, 0.8, 0.7], "range_without_RPBE": [0.4, 0.3, 0.3]}}}, "in_rev-vdW-DF2": {"apart": {"COOH*": "O to 1 Si; C to 1 Si and 1 W", "CO*": "C to 1 W", "OH*": "O to 1 Si"}, "along_the_path": {"before": {"eV_against_the_top_on_the_structures_mesh": -0.67, "parting_C2–O3_Å": 1.36, "bonded": "C to 1 Si"}, "top": {"eV_against_the_top_on_the_structures_mesh": 0.0, "parting_C2–O3_Å": 1.69, "bonded": "C to 1 Si; O to 1 Si"}, "after": {"eV_against_the_top_on_the_structures_mesh": -0.56, "parting_C2–O3_Å": 3.35, "bonded": "C to 1 Si; O to 1 Si"}}, "at_the_top": {"bonds_to_the_slab_Å": {"C2–Si(s)": [1.96], "O3–Si(s)": [1.95]}, "own_bonds_Å": {"O1–C2": 1.17, "C2–O3": 1.69, "O3–H4": 0.98}, "bader_charge_e": -0.89, "bader_charges_e": {"O1": -1.1, "C2": 0.78, "O3": -1.13, "H4": 0.56}, "work_function_eV": {"clean": 4.63, "with_it": 4.54}, "largest_move_of_a_slab_atom_Å": 0.17, "wavenumbers_cm-1": "245i 49 115 164 269 308 408 476 660 957 1865 3534", "structure_Å": "O1 0.00 0.00 2.96; C2 -0.34 -0.05 1.84; O3 -1.96 0.30 1.58; H4 -2.26 0.97 2.24; Si(s) 0.34 -0.28 0.01; Si(s) -2.27 0.54 -0.33"}}, "run_times": ["a search for a fragment's poses with the learned potential PET-MAD (88 atoms): 897 s on 16 vCPUs (AMD EPYC).", "a search for a step's saddles with the learned potential PET-MAD (88 atoms): 1,612 s on 16 vCPUs (AMD EPYC).", "rev-vdW-DF2 search for a saddle and its ends in our DFT code, with the learned potential PET-MAD choosing the steps, 2 runs (88 atoms): 587 to 1,493 s each on 16 vCPUs (AMD EPYC).", "rev-vdW-DF2 relaxation of a slab in our DFT code (84 atoms): 26 s on 16 vCPUs (AMD EPYC).", "rev-vdW-DF2 single point on a slab in our DFT code, with a search for lower electronic states, 3 runs (84 to 88 atoms): 16 to 272 s each on 16 vCPUs (AMD EPYC).", "r²SCAN+rVV10 single point on a slab in our DFT code, with a search for lower electronic states, 2 runs (84 to 88 atoms): 82 to 166 s each on 16 vCPUs (AMD EPYC).", "optB88-vdW single point on a slab in our DFT code, with a search for lower electronic states, 2 runs (84 to 88 atoms): 29 to 53 s each on 16 vCPUs (AMD EPYC).", "RPBE single point on a slab in our DFT code, with a search for lower electronic states, 2 runs (84 to 88 atoms): 19 to 45 s each on 16 vCPUs (AMD EPYC, Intel Xeon).", "searches for saddles and their ends with a learned potential, and not DFT (88 atoms): 26 s on one shared H100.", "rev-vdW-DF2 force constants of an adsorbate by finite differences in our DFT code (88 atoms): 392 s on 16 vCPUs (AMD EPYC)."]}